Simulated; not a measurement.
{"formula": "Mg2C", "space_group": "Fm-3m", "property": "spin–orbit splittings at the band edges", "method": {"name": "r²SCAN with spin–orbit coupling", "program": "dft", "known_error": "In our tests on 11 semiconductors with no atom heavier than tellurium, r²SCAN's split-off energies were typically 5% under the measured ones (in Carrier and Wei, arXiv:cond-mat/0403409), while its gaps are usually too narrow, and its spin splittings have had only one test against measurement (Sakano et al., arXiv:1205.3005)."}, "notes": ["The bands, and so the gap, were made self-consistent with spin–orbit coupling, with no atom moved.", "The crystal has an inversion, which with time reversal keeps every level twofold, so no band's spins are split.", "The remaining notes are on the crystal's structure and ground state.", "The gap in r²SCAN is typically 20 to 30% too narrow, by our tests."], "values": {"r²SCAN_gap_without_the_coupling_eV": 1.11, "r²SCAN_gap_with_the_coupling_eV": 1.11, "valence_top_at": "Γ", "conduction_bottom_at": "X", "valence_split_off_energy_eV": 0.008, "valence_spin_splitting_meV": 0, "valence_spin_splitting_coefficient_α_eV_Å": 0, "conduction_spin_splitting_meV": 0, "conduction_spin_splitting_coefficient_α_eV_Å": 0}, "structure": {"cell": {"a": 5.422}, "sites": [["Mg", "8c", 0.25, 0.25, 0.25], ["C", "4a", 0, 0, 0]], "relaxed_in": "r²SCAN", "starting_structure": "a calculated one from the Materials Cloud three-dimensional crystals database, as copied in the data set Massive Atomic Diversity"}, "ground_state": {"method": "r²SCAN", "program": "dft", "energy_above_hull_meV_per_atom": 161, "magnetic_order": "none"}, "notes_on_the_results": {"notes": ["Without the coupling, the valence edge at Γ is a threefold level. With it, the edge there is fourfold, counting spins, and a twofold level lies 7.7 meV lower, which is the split-off energy.", "Without the coupling, the conduction edge isn't a threefold level that lies clear of the other bands, so it gets no split-off energy."]}, "run_times": {"this_property": ["r²SCAN+SOC single point with band energies (3 atoms, 6×6×6 k-mesh, with a search for the band edges): 10 s on 4 vCPUs (AMD EPYC)."]}}